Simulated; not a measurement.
{"formula": "MnFe2Pd6", "space_group": "C2/m", "property": "orbital make-up of the electronic states", "method": {"name": "r²SCAN, with Löwdin's projections of the states", "program": "our DFT code", "known_error": "In our tests on 61 crystals, our DFT code and VASP agreed within 0.05 eV on a centre and 1 point on a share nine times in ten, but another choice of orbitals often changes a share by 10 to 60% of itself, and typically moves a centre by 0.1 eV, or by 0.3 for an early metal's d and 0.7 for a metal's p."}, "notes": ["Our DFT code projects the states on free atoms' orbitals, made orthogonal by Löwdin's method, and our own script averages over energy, so counts and shares are approximate.", "A shell's centre is the mean energy of the middle 80% of its filled states, over all its element's atoms, and its marks are the means around their 10% and 90% points. Its count includes its share of the bonds, so a formally empty shell has one too.", "Energies are from the Fermi level, and states are counted down to −12 eV. A shell may have gaps between its marks, so its centre is a mean and needn't be a level. Weight in a distant band can pull a mark far out, and the centre too.", "Densities of states are of both spins, and are converged to about 5%, except beside narrow peaks and in dips. Those at the Fermi level are averaged over about 0.1 eV, so beside a steep edge they take in its tail.", "The rest of the states lies in shells that aren't named, such as most elements' outer s, or in no orbital, as between the atoms. Most metals' empty p shells aren't projected on, so their neighbours' counts and shares take in part of that weight.", "The remaining notes are on the crystal's structure and ground state.", "r²SCAN puts the magnetic metals Cr, Fe and Co too low in energy beside many of their compounds, so one that has been made can seem unstable, most of all where that element is among its competing phases.", "r²SCAN can give a metal moments that are too large, or that the real one lacks, and can choose the wrong order."], "caution": "The crystal's structure or ground state is in some doubt; see the notes after the results.", "values": {"filled_shells": {"Mn 3d": {"electrons_per_atom": 5.5, "centre_eV": -3.01, "lower_mark_eV": -5.0, "upper_mark_eV": -1.3}, "Fe 3d": {"electrons_per_atom": 6.4, "centre_eV": -3.78, "lower_mark_eV": -5.4, "upper_mark_eV": -1.0}, "Pd 4d": {"electrons_per_atom": 9.4, "centre_eV": -3.07, "lower_mark_eV": -5.1, "upper_mark_eV": -1.2}}, "states_at_the_fermi_level_per_eV_per_atom": 0.57, "mean_states_per_eV_per_atom_in_ranges_from_the_fermi_level": {"−1.5 to 0 eV": 0.96, "−0.3 to 0 eV": 0.58, "0 to 0.3 eV": 0.53, "0 to 1.5 eV": 0.78}, "shares_at_the_fermi_level_percent": {"Fe 3d": 37, "Pd 4d": 32, "Mn 3d": 4, "the rest": 26}, "states_at_the_fermi_level_per_eV_per_atom_of_its_element": {"Mn 3d": 0.23, "Fe 3d": 0.96, "Pd 4d": 0.28}}, "structure": {"cell": {"a": 8.455, "b": 3.935, "c": 8.092, "beta": 104.18}, "sites": [["Mn", "2a", 0, 0, 0], ["Fe", "4i", 0.3143, 0, 0.7611], ["Pd", "4i", 0.0071, 0, 0.3199], ["Pd", "4i", 0.3354, 0, 0.4421], ["Pd", "4i", 0.3393, 0, 0.1021]], "relaxed_in": "r²SCAN", "starting_structure": "a calculated one from the Alexandria database"}, "ground_state": {"method": "r²SCAN", "program": "our DFT code", "energy_above_hull_meV_per_atom": 46, "magnetic_order": "ferromagnetic", "kind_of_order_is_decided_in_this_method": false}, "notes_on_the_results": {"notes": ["Within 1.5 eV of the Fermi level the density of states, per eV and atom and averaged over about 0.1 eV, is highest (1.75) at the lower end of that range. Within 1.5 eV of the Fermi level it is lowest (0.47) at +0.30 eV.", "The remaining notes are on the crystal's structure and ground state.", "The magnetic order is undecided, since the lowest states are too close to rank with confidence."]}, "run_times": {"this_property": ["Our DFT code, r²SCAN single point with density of states (9 atoms, 500 k-points, 3,249-point k-mesh for the density of states, spin-polarised): 1.9 min on 16 vCPUs (AMD EPYC)."]}}